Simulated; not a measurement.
{"formula": "Zr6Zn23C", "space_group": "Fm-3m", "property": "relaxed structure and formation energy", "method": {"name": "r²SCAN", "program": "dft", "known_error": "On alloys and other crystals with few anions or none in our tests, it missed measured formation enthalpies by 0.05 eV per atom and volumes by 1.5% on average. Its competing phases and elements may have used any of our builds. Put on one zero, their energies agreed within 0.13 meV per atom in nine of ten, but about one magnetic run in fifty ended in another state."}, "notes": ["A learned potential took the relaxation's first steps, and DFT finished it. No distortion of lower symmetry was looked for, except any that an order of spins or orbitals brings, so the crystal may be unstable against one.", "The hull is built from a list of measured and predicted phases of these elements, in the same method. Most of those were relaxed by a learned potential and then loosely by DFT, which in a few left the potential's cell as it was.", "In our tests the cohesive energies of 22 transition metals missed by 0.4 eV per atom on average, and a compound carries its elements' errors in proportion.", "The states at the Fermi level are averaged over about 0.1 eV.", "A label such as Zn1 counts that element's sites, in the structure's order.", "The formation energy is relative to ω-Zr (lower in r²SCAN than its usual form), hcp Zn and graphite.", "Our list of phases has no other structure of this formula, so none was compared."], "structure": {"cell": {"a": 12.155}, "sites": [["Zr", "24e", 0.3089, 0, 0], ["Zn", "4a", 0, 0, 0], ["Zn", "24d", 0, 0.25, 0.25], ["Zn", "32f", 0.1205, 0.1205, 0.1205], ["Zn", "32f", 0.33, 0.33, 0.33], ["C", "4b", 0.5, 0.5, 0.5]], "relaxed_in": "r²SCAN", "before_relaxation": {"source": "a guess, made by putting other elements into another crystal's structure, and relaxing or resizing it with learned potentials", "space_group": "Fm-3m", "cell": {"a": 12.137}, "sites": [["Zr", "24e", 0.3084, 0, 0], ["Zn", "4a", 0, 0, 0], ["Zn", "24d", 0, 0.25, 0.25], ["Zn", "32f", 0.1201, 0.1201, 0.1201], ["Zn", "32f", 0.3299, 0.3299, 0.3299], ["C", "4b", 0.5, 0.5, 0.5]]}}, "values": {"formation_energy_eV_per_atom": -0.362, "energy_above_hull_meV_per_atom": 0, "cohesive_energy_eV_per_atom": 2.88, "band_gap_eV": 0.0, "states_at_fermi_level_per_eV_per_atom": 0.42, "unenhanced_sommerfeld_coefficient_mJ_per_K2_per_mol_of_atoms": 1.0, "density_g_per_cm3": 7.63, "volume_Å3_per_atom": 14.97, "magnetic_order": "none", "dimensions_of_bonding": 3, "is_polar": false, "nearest_neighbours_Å": {"Zr–C": 2.32, "Zn–Zn": 2.48}, "neighbours": {"Zr": "1 C at 2.32 Å, 12 Zn (4 at 2.93, 4 at 3.09 and 4 at 3.12 Å) and 4 Zr at 3.28 Å", "Zn1": "8 Zn at 2.54 Å [cube]", "Zn2": "8 Zn (4 at 2.48 and 4 at 2.66 Å) and 4 Zr at 3.12 Å [icosahedron]", "Zn3": "10 Zn at 2.54 to 2.93 Å and 3 Zr at 3.09 Å", "Zn4": "9 Zn (3 at 2.48, 3 at 2.68 and 3 at 2.75 Å) and 3 Zr at 2.93 Å [icosahedron]", "C": "6 Zr at 2.32 Å [CZr₆ octahedron]"}, "lowest_mixture_of_other_formulas": [{"formula": "ZrZn4", "space_group": "Fm-3m", "share_of_atoms": 0.702, "formation_energy_eV_per_atom": -0.284, "structure_is_by_analogy": true}, {"formula": "Zr5Zn39", "space_group": "C2/m", "share_of_atoms": 0.232, "formation_energy_eV_per_atom": -0.203, "structure_is_from": "the Materials Project"}, {"formula": "ZrC", "space_group": "Fm-3m", "share_of_atoms": 0.067, "formation_energy_eV_per_atom": -1.003, "structure_is_from": "the Materials Project"}], "energy_above_that_mixture_meV_per_atom": -48}, "notes_on_the_results": {"notes": ["The relaxed crystal is itself among the listed phases, one built by analogy with a form of Zr₆Zn₂₃Si.", "No lower state came from starting with parallel or opposed spins."]}, "run_times": {"relaxation_and_ground_state": ["The learned potential PET-MAD, first guess at the structure, which DFT may not use (30 atoms): 15 s on 4 vCPUs (AMD EPYC).", "r²SCAN single point, 5 runs (30 atoms): from 18 s (4×4×4 k-mesh, light settings) to 36 s (4×4×4 k-mesh, spin-polarised, light settings) on 4 vCPUs (Intel Xeon), summing to 2.4 min.", "r²SCAN single point, 6 runs: from 6 s (30 atoms, 6×6×6 k-mesh) to 28 s (60 atoms, 32 k-points, spin-polarised, light settings) on 16 vCPUs, summing to 90 s.", "r²SCAN relaxation (30 atoms, 5×5×5 k-mesh, 5 steps): 9 s on 16 vCPUs (AMD EPYC).", "r²SCAN single point with band energies (30 atoms, 5×5×5 k-mesh, bands at 29 k-points): 8 s on 16 vCPUs (AMD EPYC).", "Together these used 39 vCPU-minutes."]}}